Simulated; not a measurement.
{"formula": "RbTlNpTe3", "space_group": "P2_1/m", "property": "relaxed structure and formation energy", "method": {"name": "r²SCAN+rVV10", "program": "dft", "known_error": "On compounds of Pa to Cm in our tests, with or without rVV10, it missed over 50 measured formation enthalpies by 0.07 to 0.08 eV per atom and 147 volumes by 2.2% on average."}, "notes": ["A learned potential took the relaxation's first steps, and DFT finished it. No distortion of lower symmetry was looked for, except any that an order of spins or orbitals brings, so the crystal may be unstable against one.", "The values with spin–orbit coupling rest on a further run, with no atom moved and the spins started along c. All the others leave it out. With Pa to Cm we haven't tested the coupling's effect on the formation energy against measurement, and it can differ much between functionals and between programs.", "The hull is built from a list of measured and predicted phases of these elements, in the same method. Most of those were relaxed by a learned potential and then loosely by DFT, which in a few left the potential's cell as it was.", "In our tests the cohesive energies of Th to Cm missed by up to 1 eV per atom.", "Without spin–orbit coupling, which lowers free atoms of Tl, Pb, Bi and Po, the cohesive energy is too high.", "The states at the Fermi level are averaged over about 0.1 eV.", "A label such as Te1 counts that element's sites, in the structure's order.", "The formation energy is relative to bcc Rb, hcp Tl, α-Np and trigonal Te.", "Our list of phases has no other structure of this formula, so none was compared.", "A partly filled 5f shell has several states in r²SCAN, and a calculation can end in one that is up to 0.1 eV per atom above the lowest, with another gap and another ranking of the magnetic orders. In our tests, r²SCAN's volumes for metals with moments on uranium, plutonium or americium ran from 6% too small to 15% too large.", "The moments on neptunium are the spins alone, without the orbital moment, which opposes the spin and is usually as large or larger. The real moments on neptunium, and their order, may be quite different, and in many such metals they vanish.", "Neptunium has no stable isotope, so this crystal is radioactive.", "r²SCAN+rVV10 can give a metal moments that are too large, or that the real one lacks, and can choose the wrong order."], "caution": "Some of these results are doubtful; see the notes after them.", "values": {"formation_energy_eV_per_atom": -0.977, "energy_above_hull_meV_per_atom": 76, "cohesive_energy_eV_per_atom": 3.58, "band_gap_eV": 0.0, "states_at_fermi_level_per_eV_per_atom": 0.25, "unenhanced_sommerfeld_coefficient_mJ_per_K2_per_mol_of_atoms": 0.59, "density_g_per_cm3": 6.73, "volume_Å3_per_atom": 37.4, "magnetic_order": "antiferromagnetic", "kind_of_order_is_decided_in_this_method": false, "net_moment_μB_per_formula_unit": 0.0, "formation_energy_with_spin_orbit_eV_per_atom": -0.94, "band_gap_with_spin_orbit_eV": 0.0, "states_at_fermi_level_with_spin_orbit_per_eV_per_atom": 0.44, "dimensions_of_bonding": 3, "is_polar": false, "nearest_neighbours_Å": {"Tl–Te": 3.06, "Np–Te": 3.08, "Rb–Te": 3.6}, "neighbours": {"Rb": "7 Te at 3.60 to 3.98 Å and 1 Tl at 3.61 Å", "Tl": "3 Te (1 at 3.06 and 2 at 3.07 Å), 2 Tl at 3.23 Å and 1 Rb at 3.61 Å", "Np": "6 Te (3 at 3.08, 1 at 3.12 and 2 at 3.13 Å) [NpTe₆ octahedron, angles 86 to 98°]", "Te1": "1 Tl at 3.06 Å, 2 Np at 3.13 Å and 3 Rb (2 at 3.74 and 1 at 3.79 Å)", "Te2": "3 Np (2 at 3.08 and 1 at 3.12 Å) and 2 Rb at 3.60 Å", "Te3": "2 Tl at 3.07 Å, 1 Np at 3.08 Å and 2 Rb at 3.98 Å"}, "lowest_mixture_of_other_formulas": [{"formula": "RbNpTe2", "space_group": "R-3m", "share_of_atoms": 0.56, "formation_energy_eV_per_atom": -1.432, "structure_is_from": "Alexandria"}, {"formula": "Tl5Te3", "space_group": "I4/mcm", "share_of_atoms": 0.267, "formation_energy_eV_per_atom": -0.338, "structure_is_from": "the Materials Project"}, {"formula": "NpTe3", "space_group": "Cmcm", "share_of_atoms": 0.107, "formation_energy_eV_per_atom": -0.961, "structure_is_from": "the Materials Project"}, {"formula": "Rb2Te3", "space_group": "Pnma", "share_of_atoms": 0.067, "formation_energy_eV_per_atom": -0.872, "structure_is_from": "the Materials Project"}], "energy_above_that_mixture_meV_per_atom": 76}, "structure": {"cell": {"a": 10.091, "b": 4.409, "c": 10.37, "beta": 103.43}, "sites": [["Rb", "2e", 0.1784, 0.25, 0.2162], ["Tl", "2e", 0.1187, 0.25, 0.5457], ["Np", "2e", 0.6517, 0.25, 0.1618], ["Te", "2e", 0.1296, 0.25, 0.8427], ["Te", "2e", 0.5647, 0.25, 0.8524], ["Te", "2e", 0.6722, 0.25, 0.4632]], "relaxed_in": "r²SCAN+rVV10", "before_relaxation": {"source": "a calculated one from the Alexandria database", "space_group": "P2_1/m", "cell": {"a": 10.037, "b": 4.548, "c": 10.714, "beta": 102.91}, "sites": [["Rb", "2e", 0.1781, 0.25, 0.2181], ["Tl", "2e", 0.1259, 0.25, 0.551], ["Np", "2e", 0.6454, 0.25, 0.1553], ["Te", "2e", 0.1422, 0.25, 0.8452], ["Te", "2e", 0.5657, 0.25, 0.8604], ["Te", "2e", 0.6558, 0.25, 0.4354]]}}, "notes_on_the_results": {"notes": ["Through its 3 Te, Tl shares edges with 2 Np, and corners with 2 Tl (Tl–Te–Tl 92°). Through its 6 Te, Np shares edges with 2 Tl and 4 Np. That count leaves out Rb.", "The magnetic order is undecided, since the lowest states are too close to rank with confidence.", "Its electrons could fill whole bands, but these overlap the next by at least 0.78 eV. DFT can miss strong correlation in the 5f bands of neptunium, so the real states at the Fermi level may be quite different."]}, "run_times": {"relaxation_and_ground_state": ["The learned potential PET-OMat, first guess at the structure, which DFT may not use (12 atoms): 8 s on 4 vCPUs (Intel Xeon).", "r²SCAN+rVV10 single point (12 atoms, 24 k-points, spin-polarised): 1.8 min on 4 vCPUs (Intel Xeon).", "r²SCAN+rVV10 single point, 14 runs (spin-polarised, light settings): from 47 s (12 atoms, 100 k-points) to 14 min (48 atoms, 32 k-points) on 16 vCPUs (Intel Xeon), summing to 41 min.", "r²SCAN+rVV10 relaxation, 3 runs (spin-polarised): from 7.7 min (12 atoms, 192 k-points, 4 steps) to 16 min (12 atoms, 80 k-points, 14 steps) on 16 vCPUs (Intel Xeon), summing to 37 min.", "r²SCAN+rVV10 single point with band energies (24 atoms, 96 k-points, bands at 116 k-points, spin-polarised): 24 min on 32 vCPUs (Intel Xeon).", "r²SCAN+rVV10 single point with density of states (24 atoms, 30 k-points, 240-point k-mesh for the density of states, spin-polarised): 16 min on 16 vCPUs (Intel Xeon).", "r²SCAN+rVV10+SOC single point with density of states (24 atoms, 30 k-points, 240-point k-mesh for the density of states): 60 min on 16 vCPUs (Intel Xeon).", "Together these used 54 vCPU-hours."]}}